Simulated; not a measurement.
{"formula": "Rb2Li5B7O14", "space_group": "Ama2", "property": "Bader charges", "method": {"name": "r²SCAN, with Bader's analysis of the density", "program": "our DFT code", "known_error": "In our tests on over 100 crystals, our DFT code's and VASP's mean charges of an element differed by 0.01 e in the median, and by about 0.3 e at most, in perchlorates, where our DFT code's match a calculation with all the electrons."}, "notes": ["A Bader charge is not an oxidation state: in a salt it's usually smaller, and in an alloy it also counts how the atoms share the space.", "Our own script averages the atoms' charges, and gives any maximum of the density on a bond between two like atoms of a non-metal or metalloid to those atoms.", "The remaining notes are on the crystal's structure and ground state.", "The gap in r²SCAN is typically 20 to 30% too narrow, by our tests."], "values": {"mean_charges_e": {"Rb": 0.88, "Li": 0.9, "B": 2.42, "O": -1.66}, "mean_basin_volumes_Å3": {"Rb": 26.6, "Li": 2.9, "B": 1.6, "O": 16.1}}, "structure": {"cell": {"a": 20.637, "b": 13.455, "c": 4.399}, "sites": [["Rb", "8c", 0.1551, 0.1939, 0], ["Li", "4b", 0.25, 0.3364, 0.5039], ["Li", "8c", 0.0113, 0.084, 0.9859], ["Li", "8c", 0.0629, 0.4842, 0.9825], ["B", "4b", 0.25, 0.098, 0.4981], ["B", "8c", 0.0066, 0.1996, 0.5084], ["B", "8c", 0.1262, 0.4308, 0.5104], ["B", "8c", 0.1895, 0.4363, 0.0066], ["O", "4b", 0.25, 0.1974, 0.4957], ["O", "4b", 0.25, 0.3914, 0.9079], ["O", "8c", 0.0078, 0.2181, 0.8258], ["O", "8c", 0.0186, 0.1091, 0.4115], ["O", "8c", 0.072, 0.4784, 0.4198], ["O", "8c", 0.1334, 0.4049, 0.8172], ["O", "8c", 0.1758, 0.4013, 0.321], ["O", "8c", 0.1919, 0.0457, 0.4987]], "relaxed_in": "r²SCAN", "starting_structure": "a measured one from the Crystallography Open Database"}, "ground_state": {"method": "r²SCAN", "program": "our DFT code", "energy_above_hull_meV_per_atom": 0, "magnetic_order": "none"}, "run_times": {"this_property": ["Our DFT code, r²SCAN single point with Bader charges (56 atoms, 96 k-points): 56 s on 16 vCPUs (AMD EPYC)."]}}